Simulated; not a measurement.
{"formula": "Nb2VSb", "space_group": "Ama2", "property": "Mössbauer parameters", "of": {"nucleus": "121Sb"}, "method": {"name": "r²SCAN", "program": "dft", "known_error": "In our tests its isomer shifts missed 16 measured ones by 0.5 mm/s on average, and its quadrupole couplings missed 83 measured ones of various elements, three of them Sb's, by 10% in the median."}, "notes": ["The parameters are for atoms at rest. Velocities are for the γ ray of 37.13 keV. The coupling is eQVzz, for the ground level's tabulated quadrupole moment Q of −543 mb (Stone, IAEA, INDC(NDS)-0833, 2021).", "The hyperfine field rests on the calculated magnetic order, leaves out its orbital and dipolar parts, and isn't given as a value. At Sb in Pd₂MnSb it was 15% too large (Phys. Rev. C 13, OSTI 7362589).", "The isomer shift is against InSb, from the density at the nucleus by a straight line that is fitted to the measured shifts of 16 sites. In our tests that line put InSb itself at +0.47 mm/s, and not at zero. How well it ranks similar crystals hasn't been tested.", "Spin–orbit coupling is left out, which can move the gradients at and beside Sb. In our tests it moved some heavy elements' by next to nothing, and Bi's in Bi₂Se₃ by over half.", "The gradients are those of the magnetic state, whose order, uneven filling of the orbitals or slight distortion can give a site a gradient or an asymmetry that the structure's symmetry forbids."], "caution": "The crystal's structure or ground state is in some doubt; see the notes after the results.", "structure": {"cell": {"a": 5.205, "b": 7.274, "c": 7.311}, "sites": [["Nb", "4a", 0, 0, 0], ["Nb", "4b", 0.25, 0.1236, 0.3702], ["V", "4b", 0.25, 0.3714, 0.1196], ["Sb", "4b", 0.25, 0.2413, 0.7458]], "relaxed_in": "r²SCAN", "starting_structure": "a calculated one from the Open Quantum Materials Database"}, "values": {"sites": {"Sb": {"isomer_shift_mm_per_s": 3.34, "quadrupole_coupling_mm_per_s": 1.32, "Vzz_1e21_V_per_m2": -3.0, "asymmetry": 0.22, "Vzz_axis": "at 65° to its shortest bond (to V)", "contact_hyperfine_field_T": null}}}, "ground_state": {"method": "r²SCAN", "program": "dft", "energy_above_hull_meV_per_atom": 46, "magnetic_order": "antiferromagnetic", "kind_of_order_is_decided_in_this_method": false}, "notes_on_the_results": {"notes": ["At Sb the calculation gives a contact hyperfine field of size 0.4 T.", "By Löwdin's projections, Sb's valence shell holds 1.37 s and 3.58 p electrons, of which the p orbital along the axis of Vzz holds 1.19 electrons, and the two across it 1.19 each on average. These counts move charge from anions to cations, so they compare only between sites with like neighbours, and to about 0.03 electron. In our tests an imbalance of under 0.2 electron followed the gradient poorly. In a few test crystals an s electron was worth about −19 mm/s of shift, and a p electron +1.", "The remaining notes are on the crystal's structure and ground state.", "The magnetic order is undecided, since the lowest states are too close to rank with confidence. Only some starts reach its moments, and DFT often gives such a metal moments that the real one lacks, so this one's may not be real."]}, "run_times": {"this_property": ["r²SCAN single point with electric field gradients, 2 runs (8 atoms, spin-polarised): 3.9 min (1,296 k-points) and 6.9 min (2,662 k-points) on 16 vCPUs (AMD EPYC).", "r²SCAN single point (8 atoms, 640 k-points, spin-polarised): 2.5 min on 16 vCPUs (AMD EPYC).", "Together these used 3.6 vCPU-hours."]}}